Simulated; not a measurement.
{"material": "amorphous SiO₂/largely crystalline HfO₂ with an oxide layer of 75% Dy and 25% Sc", "family": "dipole layers between amorphous silica and largely crystalline hafnia", "design": {"dopant": "Sc", "codopant": "Dy", "share": 75}, "added_cations_1e14_per_cm2": {"Dy": 5.44, "Sc": 1.81}, "method": "Learned potentials made this structure. NEP89 quenched the two films, and PET-MAD relaxed them, and then, with every mass set to 25 u, melted the middle of the stack at 5000 K, held it at 3200 K for 4.5 ps, cooled it to 1400 K in 9 ps and then to 100 K, and relaxed it. r²SCAN in our DFT code at 500 eV (PAW, Γ point, dipole correction) then relaxed it for up to 12 steps, towards 0.12 eV/Å. Atoms tagged 0 stayed where the potentials put them, and those tagged 2 moved as one body. The undoped stacks' and crystalline oxides' values were calculated beforehand in our DFT code, with the same PAW files. A threshold shift is the vacuum step of a blank, which is the same stack with a layer of HfO₂, less this stack's. The learned potential is poor for open 4f shells, so it melted Y in place of Dy, and only the DFT relaxation tells the two apart. There Dy is trivalent, with its 4f electrons held in the core, so their levels are left out of the gap.", "check_against_measurements": "This method missed its check: for six elements, differences between mean shifts were 0.32 V off, where 0.25 was allowed and predicting no change gives 0.44. That supports a large change's direction, and not its size. The other quantities are unchecked. Measured with Dy alone, in other stacks: about −0.25 V from a 1 nm cap, of which an unknown share reached the interface (Van Elshocht et al., Journal of Vacuum Science and Technology B 27, 209, 2009). Measured with Sc alone, in other stacks: −0.05 V for a whole film of its oxide, with fixed charge taken out (Adachi et al., ECS Transactions 11(4), 157, 2007).", "limits": "There is no silicon channel, gate metal or fixed charge, and the layer was put at the interface by hand. The potentials have no explicit long-range electrostatics. PET-MAD's energies favour large dipoles more than r²SCAN's do, so it probably exaggerates differences between layers. The slab's free faces can set its gap. The melt's height is fixed by an assumed volume for each oxide, which the added thickness mostly repeats.", "note": "This is one small glass. Its step scatters from glass to glass by 0.6 to 1.2 V, depending on the layer, so only the mean of many is a prediction. A state's shares are as our DFT code divides it among the atoms, and another division would give other shares.", "caution": "Some of these results are doubtful; see the notes after them.", "zero_of_the_shifts": "The blank only adds HfO₂ to HfO₂, which should shift nothing, yet its vacuum step lies 0.26 ± 0.05 V from that of the stack with no layer, for an unknown cause. So the zero of these shifts is unsure by about that much, and those from the blank were mostly more negative than the measured ones.", "threshold_shift_of_all_cells_V": {"mean": -0.432, "standard_error": 0.078, "cells": 127, "mean_from_the_stack_with_no_layer": -0.169}, "r2SCAN": {"vacuum_step_hafnia_less_silica_eV": -0.852, "slab_gap_eV": 3.897, "highest_filled_state_shares": {"O": 0.94, "Si": 0.01, "Hf": 0.02, "Dy": 0.02, "Sc": 0.0}, "lowest_empty_state_shares": {"O": 0.39, "Si": 0.0, "Hf": 0.61, "Dy": 0.0, "Sc": 0.0}, "threshold_shift_V": 0.104, "largest_force_left_eV_per_angstrom": 0.165, "dopants": {"Dy": {"effective_coordination_number": 5.86, "oxygen_bond_angstrom": 2.301, "share_of_its_oxygens_on_Si": 0.61, "share_of_its_oxygens_on_Hf": 0.48}, "Sc": {"effective_coordination_number": 4.21, "oxygen_bond_angstrom": 2.014, "share_of_its_oxygens_on_Si": 0.67, "share_of_its_oxygens_on_Hf": 0.33}}, "Si_O_Si_bridges": 38, "oxygens_on_one_Si": 19, "O_O_bonds": 0}, "structure_from_the_learned_potentials": {"cell_angstrom": [10.5, 10.5, 29.0], "elements": "O Si Si O Si Si O O O O O O O O Si Si O Si O O Si O Si O O O O O O O O O Si Si Si Si O Si O O O O O O O O O Si Si Si O O Si O Si Si Si O O Si O Si O O O O O O O O Si O O O O Hf O Hf Hf O O Hf O O Hf O O O O O O O O O Hf O O O O Hf Hf O Hf Hf Hf O O Hf O Hf O O Hf Hf Hf O Hf O Hf Hf O Hf O O O O O O O O O O O O Hf O O Hf O O Hf Hf O O O Dy O Sc Dy O Dy Dy O O O O O Dy O Dy O O Sc O", "tags": "00111101010010011110101010000111100000111001111110000100010111100000100121211221211121122222111212121221122221222221121211111112212111122221121211111111111111111111", "positions_angstrom": [[3.792, 8.636, 7.768], [7.759, 6.128, 6.035], [8.847, 1.009, 8.995], [5.786, 8.581, 18.228], [10.428, 8.813, 8.99], [0.592, 8.934, 11.95], [2.529, 9.743, 5.839], [4.072, 5.165, 9.988], [0.84, 8.974, 7.642], [9.709, 7.377, 9.048], [9.82, 1.981, 8.17], [0.315, 0.647, 6.15], [0.835, 9.065, 10.298], [5.934, 2.507, 5.744], [5.158, 8.145, 8.509], [5.936, 10.163, 16.335], [8.85, 1.853, 12.934], [3.141, 1.16, 9.238], [7.461, 9.751, 16.725], [5.305, 6.587, 8.127], [6.86, 5.841, 12.937], [7.894, 6.068, 7.646], [4.212, 5.036, 11.626], [7.062, 10.428, 5.699], [6.157, 2.954, 9.967], [6.581, 5.103, 5.587], [7.075, 1.338, 7.897], [5.059, 8.904, 5.461], [7.426, 7.683, 5.626], [5.057, 8.422, 10.079], [3.468, 0.015, 10.368], [6.088, 0.31, 10.362], [5.079, 1.872, 14.377], [0.003, 4.905, 6.174], [1.467, 10.311, 6.924], [2.9, 5.617, 5.968], [6.392, 8.9, 7.766], [5.436, 4.038, 6.052], [3.299, 3.724, 12.105], [3.768, 6.259, 12.568], [8.372, 1.546, 10.36], [0.161, 3.307, 6.02], [8.515, 2.015, 5.848], [4.844, 3.196, 15.406], [8.289, 5.099, 12.693], [5.858, 4.878, 11.948], [2.432, 2.381, 10.055], [10.312, 1.171, 12.987], [6.003, 1.567, 9.272], [7.073, 1.446, 6.278], [10.377, 5.223, 7.773], [4.625, 1.343, 8.476], [3.629, 8.592, 6.132], [8.842, 5.128, 10.002], [6.535, 8.962, 6.128], [9.963, 1.967, 6.55], [4.356, 5.309, 8.392], [3.6, 1.26, 14.307], [9.2, 5.596, 5.453], [1.895, 3.1, 11.446], [10.401, 7.49, 12.126], [4.854, 9.824, 10.903], [9.232, 9.969, 8.841], [1.372, 5.433, 5.5], [4.016, 4.548, 5.381], [2.956, 5.472, 7.593], [5.168, 4.098, 7.667], [2.117, 0.875, 7.997], [1.124, 1.964, 12.376], [3.246, 7.139, 5.56], [9.157, 5.873, 8.626], [0.228, 0.8, 14.556], [4.328, 7.434, 23.619], [1.224, 3.284, 16.08], [0.831, 10.249, 23.574], [5.949, 10.181, 19.489], [4.2, 9.176, 20.051], [0.83, 3.629, 22.084], [4.331, 8.88, 22.097], [6.676, 7.402, 12.676], [6.082, 5.044, 21.603], [2.8, 5.175, 19.467], [2.176, 6.661, 18.259], [6.057, 3.482, 18.03], [4.33, 3.628, 22.086], [9.653, 3.88, 18.025], [4.364, 3.836, 19.964], [6.082, 10.294, 21.613], [0.83, 4.994, 23.559], [7.828, 10.248, 23.574], [7.832, 4.995, 23.559], [2.58, 5.043, 21.603], [7.883, 3.81, 19.867], [9.564, 9.312, 17.965], [2.578, 10.479, 19.486], [7.828, 2.19, 23.615], [0.951, 4.172, 19.782], [7.828, 7.435, 23.618], [6.23, 5.683, 14.433], [6.079, 6.29, 23.189], [9.464, 10.241, 15.964], [4.328, 2.188, 23.617], [0.83, 8.882, 22.1], [0.891, 2.689, 17.901], [8.062, 2.666, 17.945], [2.581, 2.514, 21.802], [9.58, 7.768, 21.808], [7.83, 8.882, 22.098], [9.579, 10.294, 21.618], [6.2, 5.14, 19.371], [6.079, 7.767, 21.806], [2.579, 10.295, 21.615], [9.579, 6.289, 23.189], [9.578, 1.047, 23.198], [2.58, 6.29, 23.189], [0.721, 1.178, 19.577], [9.48, 5.205, 19.522], [0.83, 2.191, 23.614], [9.48, 0.116, 19.488], [6.079, 1.043, 23.196], [0.895, 9.08, 19.85], [0.833, 8.185, 17.973], [2.719, 9.153, 17.839], [4.516, 6.309, 19.162], [2.988, 3.959, 17.839], [7.737, 3.121, 16.082], [9.7, 1.358, 17.442], [9.579, 2.515, 21.804], [4.334, 10.246, 23.571], [6.695, 5.926, 17.49], [4.331, 4.994, 23.56], [9.948, 6.721, 18.299], [5.413, 0.656, 17.564], [0.648, 9.06, 16.071], [4.089, 7.632, 17.581], [9.581, 5.043, 21.602], [6.078, 2.515, 21.803], [7.829, 3.63, 22.085], [2.58, 7.769, 21.807], [7.785, 6.336, 19.813], [4.348, 2.388, 18.333], [2.58, 1.045, 23.197], [7.801, 9.174, 19.981], [0.83, 7.435, 23.618], [7.704, 1.09, 19.241], [2.155, 10.263, 14.749], [6.07, 0.671, 15.025], [9.954, 5.673, 11.604], [7.842, 7.796, 18.145], [8.482, 9.705, 14.403], [7.479, 3.2, 11.625], [7.282, 0.092, 12.987], [4.359, 1.145, 19.84], [5.11, 9.602, 12.476], [0.852, 4.315, 11.321], [10.089, 10.24, 12.191], [6.018, 2.122, 13.063], [4.843, 7.612, 13.858], [2.594, 1.401, 17.9], [2.944, 4.379, 15.609], [3.815, 6.446, 15.954], [4.854, 9.007, 15.83], [6.421, 4.502, 16.048], [1.852, 9.174, 12.95]]}, "structure_after_r2SCAN": {"cell_angstrom": [10.5, 10.5, 29.0], "elements": "O Si Si O Si Si O O O O O O O O Si Si O Si O O Si O Si O O O O O O O O O Si Si Si Si O Si O O O O O O O O O Si Si Si O O Si O Si Si Si O O Si O Si O O O O O O O O Si O O O O Hf O Hf Hf O O Hf O O Hf O O O O O O O O O Hf O O O O Hf Hf O Hf Hf Hf O O Hf O Hf O O Hf Hf Hf O Hf O Hf Hf O Hf O O O O O O O O O O O O Hf O O Hf O O Hf Hf O O O Dy O Sc Dy O Dy Dy O O O O O Dy O Dy O O Sc O", "tags": "00111101010010011110101010000111100000111001111110000100010111100000100121211221211121122222111212121221122221222221121211111112212111122221121211111111111111111111", "positions_angstrom": [[3.792, 8.636, 7.768], [7.759, 6.128, 6.035], [8.901, 0.956, 9.008], [5.936, 8.753, 17.543], [10.542, 8.766, 9.038], [0.972, 9.021, 11.891], [2.529, 9.743, 5.839], [4.059, 5.227, 9.971], [0.84, 8.974, 7.642], [9.778, 7.322, 9.189], [9.82, 1.981, 8.17], [0.315, 0.647, 6.15], [1.114, 8.935, 10.214], [5.934, 2.507, 5.744], [5.158, 8.145, 8.509], [6.066, 10.369, 15.681], [9.107, 2.026, 12.654], [3.144, 1.264, 9.19], [7.56, 9.852, 16.014], [5.305, 6.587, 8.127], [6.996, 6.181, 12.584], [7.894, 6.068, 7.646], [4.353, 5.063, 11.563], [7.062, 10.428, 5.699], [6.31, 3.061, 9.8], [6.581, 5.103, 5.587], [7.075, 1.338, 7.897], [5.059, 8.904, 5.461], [7.426, 7.683, 5.626], [4.964, 8.504, 10.052], [3.425, 0.172, 10.373], [6.088, 0.358, 10.25], [5.186, 2.079, 13.825], [0.003, 4.905, 6.174], [1.467, 10.311, 6.924], [2.9, 5.617, 5.968], [6.392, 8.9, 7.766], [5.436, 4.038, 6.052], [3.484, 3.728, 12.026], [3.776, 6.123, 12.637], [8.345, 1.456, 10.356], [0.161, 3.307, 6.02], [8.515, 2.015, 5.848], [4.945, 3.46, 14.766], [8.433, 5.427, 12.491], [6.007, 5.064, 11.734], [2.54, 2.619, 9.848], [10.565, 1.337, 12.745], [6.019, 1.646, 9.215], [7.073, 1.446, 6.278], [10.377, 5.223, 7.773], [4.625, 1.343, 8.476], [3.629, 8.592, 6.132], [8.885, 5.042, 9.957], [6.535, 8.962, 6.128], [9.963, 1.967, 6.55], [4.356, 5.309, 8.392], [3.741, 1.411, 13.872], [9.2, 5.596, 5.453], [2.051, 3.322, 11.261], [10.675, 7.638, 12.172], [4.816, 9.946, 10.812], [9.337, 9.925, 8.94], [1.372, 5.433, 5.5], [4.016, 4.548, 5.381], [2.956, 5.472, 7.593], [5.168, 4.098, 7.667], [2.117, 0.875, 7.997], [1.276, 2.227, 12.137], [3.246, 7.139, 5.56], [9.157, 5.873, 8.626], [0.523, 0.949, 14.282], [4.435, 7.586, 22.857], [1.33, 3.732, 15.24], [0.937, 10.4, 22.812], [6.079, 10.376, 18.758], [4.249, 9.302, 19.222], [0.937, 3.781, 21.322], [4.437, 9.032, 21.335], [6.705, 7.661, 12.116], [6.189, 5.196, 20.84], [2.911, 5.314, 18.736], [2.306, 6.943, 17.765], [6.166, 3.63, 17.303], [4.436, 3.78, 21.324], [9.766, 4.03, 17.242], [4.464, 3.97, 19.206], [6.189, 10.446, 20.85], [0.936, 5.146, 22.797], [7.934, 10.4, 22.811], [7.939, 5.147, 22.797], [2.687, 5.194, 20.841], [8.014, 3.94, 19.109], [9.657, 9.464, 17.308], [2.631, 10.708, 18.716], [7.934, 2.342, 22.853], [1.048, 4.358, 19.026], [7.934, 7.587, 22.856], [6.356, 6.16, 14.075], [6.186, 6.442, 22.427], [9.593, 10.307, 15.32], [4.434, 2.34, 22.855], [0.937, 9.034, 21.337], [1.041, 2.969, 16.973], [8.192, 2.799, 17.187], [2.687, 2.666, 21.04], [9.687, 7.919, 21.045], [7.936, 9.033, 21.336], [9.685, 10.446, 20.855], [6.334, 5.28, 18.664], [6.186, 7.919, 21.044], [2.686, 10.447, 20.853], [9.686, 6.441, 22.427], [9.685, 1.199, 22.436], [2.686, 6.442, 22.427], [0.877, 1.376, 18.818], [9.592, 5.327, 18.767], [0.936, 2.342, 22.852], [9.624, 0.32, 18.764], [6.186, 1.195, 22.434], [0.986, 9.275, 19.133], [0.884, 8.31, 17.284], [2.722, 9.427, 17.01], [4.657, 6.439, 18.476], [3.048, 4.145, 17.074], [7.856, 3.299, 15.34], [9.8, 1.5, 16.734], [9.685, 2.667, 21.042], [4.44, 10.398, 22.809], [6.917, 6.043, 16.854], [4.437, 5.146, 22.797], [10.043, 6.842, 17.552], [5.572, 0.868, 16.894], [0.667, 9.018, 15.396], [4.159, 7.906, 17.095], [9.687, 5.194, 20.84], [6.184, 2.667, 21.041], [7.935, 3.781, 21.323], [2.687, 7.92, 21.045], [7.916, 6.483, 19.149], [4.419, 2.595, 17.54], [2.686, 1.197, 22.435], [7.906, 9.345, 19.251], [0.936, 7.586, 22.856], [7.804, 1.245, 18.518], [2.513, 10.373, 14.702], [6.253, 0.921, 14.438], [10.146, 5.935, 11.451], [7.968, 7.936, 17.476], [8.675, 9.864, 13.706], [7.732, 3.464, 11.376], [7.39, 0.348, 12.414], [4.383, 1.324, 19.047], [5.167, 9.808, 12.351], [1.121, 4.635, 11.172], [10.598, 10.42, 11.915], [6.133, 2.353, 12.532], [4.853, 7.861, 13.484], [2.678, 1.563, 16.971], [3.103, 4.779, 14.671], [3.898, 6.751, 15.45], [4.851, 9.33, 15.255], [6.55, 4.681, 15.428], [2.289, 9.17, 12.835]]}, "notes_on_the_results": {"known_limit": "Where our DFT code holds a lanthanide's 4f shell in the core, it uses pslibrary's PAW files with an added f projector. That projector was set by agreement with VASP, so a repeat in VASP isn't wholly independent. "}, "run_times": ["melt and quench of 2 cells with the learned potential PET-MAD, 64 runs (164 atoms): 2,870 to 5,125 s each on 4 vCPUs (AMD EPYC).", "r²SCAN relaxation in our DFT code, 128 runs (164 atoms): 122 to 1,159 s each on 16 vCPUs (AMD EPYC, Intel Xeon).", "HSE06 single point in our DFT code, 4 runs (164 atoms): 461 to 818 s each on 16 vCPUs (AMD EPYC, Intel Xeon)."]}